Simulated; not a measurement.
{"formula": "C2H7GdO8S", "space_group": "P-1", "property": "magnetic ground state among collinear orders", "method": {"name": "r²SCAN+rVV10", "program": "dft", "known_error": "On compounds whose moments are Gd's in our tests, it told rightly whether a magnet has a net moment or is an antiferromagnet in 74 of 88, and gave a net moment to 14 of the 68 antiferromagnets. Its competing phases and elements may have used any of our builds. Put on one zero, their energies agreed within 0.13 meV per atom in nine of ten, but about one magnetic run in fifty ended in another state."}, "notes": ["The moments are spins alone, and a site's is that within a sphere whose radius is about 0.4 of its atom's shortest bond.", "The gap in r²SCAN+rVV10 is typically 20 to 30% too narrow, by our tests."], "caution": "Some of these results are doubtful; see the notes after them.", "structure": {"cell": {"a": 6.693, "b": 6.812, "c": 8.557, "alpha": 68.32, "beta": 89.84, "gamma": 72.83}, "sites": [["Gd", "2i", 0.1185, 0.1477, 0.1323], ["H", "2i", 0.0724, 0.5206, 0.7108], ["H", "2i", 0.1155, 0.2962, 0.4268], ["H", "2i", 0.1759, 0.8188, 0.5069], ["H", "2i", 0.4036, 0.8159, 0.4486], ["H", "2i", 0.485, 0.3135, 0.2804], ["H", "2i", 0.4139, 0.4716, 0.8381], ["H", "2i", 0.4531, 0.5514, 0.3354], ["C", "2i", 0.2614, 0.6148, 0.1147], ["C", "2i", 0.4574, 0.4915, 0.2336], ["O", "2i", -0.0032, 0.6811, 0.6589], ["O", "2i", 0.1624, 0.9722, 0.7368], ["O", "2i", 0.1722, 0.8196, 0.0809], ["O", "2i", 0.1811, 0.5199, 0.0401], ["O", "2i", 0.21, 0.2406, 0.8457], ["O", "2i", 0.2524, 0.8747, 0.4119], ["O", "2i", 0.3166, 0.2502, 0.5743], ["O", "2i", 0.4885, 0.0513, 0.1681], ["S", "2i", 0.3005, 0.1014, 0.7473]], "relaxed_in": "r²SCAN+rVV10", "starting_structure": "a calculated one from the Materials Project"}, "values": {"magnetic_order": "ferromagnetic", "kind_of_order_is_decided_in_this_method": false, "net_moment_μB_per_formula_unit": 7.0, "magnetisation_T": 0.47, "site_moments_μB": {"Gd": 6.89}, "list_of_orders": [{"order": "parallel spins", "energy_meV_per_magnetic_atom": 0}, {"order": "spins opposed in none of the Gd–Gd pairs at 4.12 Å, none at 5.70 Å and all at 6.22 Å", "energy_meV_per_magnetic_atom": 0.0}, {"order": "spins opposed in none of the Gd–Gd pairs at 4.12 Å, all at 5.70 Å and none at 6.22 Å", "energy_meV_per_magnetic_atom": 0.0}, {"order": "spins opposed in none of the Gd–Gd pairs at 4.12 Å, all at 5.70 Å and all at 6.22 Å", "energy_meV_per_magnetic_atom": 0.0}, {"order": "spins opposed in all of the Gd–Gd pairs at 4.12 Å, all at 5.70 Å and all at 6.22 Å", "energy_meV_per_magnetic_atom": 0.1}]}, "ground_state": {"method": "r²SCAN+rVV10", "program": "dft", "energy_above_hull_meV_per_atom": 31}, "notes_on_the_results": {"notes": ["By their coarse meshes of k-points, the list's energies can be several meV off.", "The lowest orders that were compared lie within 1 meV per magnetic atom of each other, so in this method the crystal would order only below about 10 K, if at all, unless other pairs of spins couple more strongly.", "The magnetic order is undecided, since the lowest states are too close to rank with confidence. One of them has opposed spins and no net moment, and the values are for another.", "This is the lowest state found from 16 collinear starts. The list's distances and energies, per Gd, are from rougher runs with fewer k-points, on the structure relaxed from parallel spins. With the full k-points, and relaxed only where that promised a gain, the best other state lies within 0.1 meV per Gd of it. In the rougher runs, an opposed order at +0.1 meV per Gd has a gap in r²SCAN+rVV10 that is 0.07 eV wider than parallel spins'. The list leaves out further states, from +0.1 up."]}}